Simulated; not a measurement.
{"formula": "La2Si", "space_group": "Pnma", "property": "magnetic ground state among collinear orders", "method": {"name": "r²SCAN", "program": "dft", "known_error": "On metals with no moment on V to Ni or in an f shell in our tests, it told rightly whether a magnet has a net moment or is an antiferromagnet in 4 of 7, gave moments to 7 of 18 that have no magnetic order, and made weak magnets' moments several times too large. Its competing phases and elements may have used any of our builds. Put on one zero, their energies agreed within 0.13 meV per atom in nine of ten, but about one magnetic run in fifty ended in another state."}, "notes": ["The moments are spins alone, and a site's is that within a sphere whose radius is about 0.4 of its atom's shortest bond.", "A label such as La1 counts that element's sites, in the structure's order.", "The polarisation is averaged over about 0.1 eV.", "r²SCAN can give a metal moments that are too large, or that the real one lacks, and can choose the wrong order."], "caution": "Some of these results are doubtful; see the notes after them.", "structure": {"cell": {"a": 8.102, "b": 4.608, "c": 9.732}, "sites": [["La", "4c", 0.0389, 0.25, 0.1644], ["La", "4c", 0.1381, 0.25, 0.5684], ["Si", "4c", 0.2439, 0.25, 0.8723]], "relaxed_in": "r²SCAN", "starting_structure": "a calculated one from the Alexandria database"}, "values": {"magnetic_order": "ferromagnetic", "kind_of_order_is_decided_in_this_method": true, "net_moment_μB_per_formula_unit": 1.79, "magnetisation_T": 0.23, "site_moments_μB": {"La1": 0.38, "La2": 0.35, "Si": -0.03}, "spin_polarisation_at_fermi_level_percent": 31, "list_of_orders": [{"order": "parallel spins", "energy_meV_per_magnetic_atom": 0}, {"order": "spins opposed in none of the La2–La2 pairs at 3.48 Å, all of the La1–La2 pairs at 3.76 Å, none of the La1–La1 pairs at 3.99 Å and all at 4.38 Å (0.2 μB on La)", "energy_meV_per_magnetic_atom": 22}, {"order": "spins opposed in none of the La1–La1 pairs at 3.99 Å and all at 4.38 Å (0.3 μB on only half of the La)", "energy_meV_per_magnetic_atom": 33}, {"order": "spins opposed in all of the La2–La2 pairs at 3.48 Å, none of the La1–La2 pairs at 3.76 Å, all of the La1–La1 pairs at 3.99 Å and none at 4.38 Å (0.2 μB on only half of the La)", "energy_meV_per_magnetic_atom": 34}]}, "ground_state": {"method": "r²SCAN", "program": "dft", "energy_above_hull_meV_per_atom": 13}, "notes_on_the_results": {"notes": ["By their coarse meshes of k-points, the list's energies can be several meV off.", "Another structure of this formula, one from Alexandria in space group P-62m, lies 7 meV per atom below the crystal.", "This is the lowest state found from 17 collinear starts. The list's distances and energies, per La, are from rougher runs with fewer k-points, on the structure relaxed from parallel spins. With the two compared states relaxed and with the full k-points, the best other state lies 20 meV per La higher. The list leaves out further states, from +41 up."]}}